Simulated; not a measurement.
{"formula": "CaPdPt", "space_group": "Imma", "property": "electric field gradients and quadrupole couplings", "method": {"name": "r²SCAN", "program": "our DFT code", "known_error": "These runs use's own PAW data, which differ from the ground state's."}, "notes": ["The gradients are for atoms at rest. Vzz is the tensor's principal value of largest size. A coupling is the size of eQVzz/h, for the isotope's tabulated quadrupole moment Q (Stone, IAEA, INDC(NDS)-0833, 2021).", "Spin–orbit coupling is left out, which can move the gradients at and beside Pt. In our tests it moved some heavy elements' by next to nothing, and Bi's in Bi₂Se₃ by over half.", "We haven't compared a gradient at Pt with measurement, so the known error doesn't cover it."], "caution": "Some of these results are doubtful; see the notes after them.", "structure": {"cell": {"a": 5.403, "b": 5.415, "c": 7.668}, "sites": [["Ca", "4e", 0, 0.25, 0.6235], ["Pd", "4a", 0, 0, 0], ["Pt", "4c", 0.25, 0.25, 0.25]], "relaxed_in": "r²SCAN", "starting_structure": "a calculated one from the Open Quantum Materials Database"}, "values": {"sites": {"Ca": {"Vzz_1e21_V_per_m2": 0.2, "asymmetry": 0.84, "isotope": "43Ca", "quadrupole_coupling_size_MHz": 0.202, "highest_NQR_line_MHz": 0.04}, "Pd": {"Vzz_1e21_V_per_m2": -10.9, "asymmetry": 0.15, "isotope": "105Pd", "quadrupole_coupling_size_MHz": 174, "highest_NQR_line_MHz": 51.8}, "Pt": {"Vzz_1e21_V_per_m2": -25.1, "asymmetry": 0.04, "Vzz_axis": "at 32° to its shortest bond (to Pt)"}}}, "ground_state": {"method": "r²SCAN", "program": "our DFT code", "energy_above_hull_meV_per_atom": 0, "magnetic_order": "none"}, "notes_on_the_results": {"notes": ["Among the atoms of Pt, Vzz lies along 2 different directions.", "By Löwdin's projections in our DFT code, Pt's d orbitals hold 9.09 electrons, and dxy + dx²−y² − (dxz + dyz)/2 − dz² is +0.14, with z along the axis of Vzz. These counts move charge from anions to cations, so they compare only between sites with like neighbours, and to about 0.03 electron. A positive imbalance makes Vzz more positive, but uneven p orbitals, which aren't counted, often outweigh it.", "The gradient at Pd and Pt is what is left of large parts that cancel. In our repeats of gradients over 0.3 × 10²¹ V/m² that passed our other checks, our DFT code's and VASP's sizes differed by over a quarter at 3 of 36 sites of Pd.", "At Ca and Pd, a coarser mesh of k-points may change the gradient by up to a quarter, or by 0.04 × 10²¹ V/m² where it is small.", "Where the asymmetry is near 1, Vzz's sign and axis say little."]}, "run_times": {"this_property": ["Our DFT code, r²SCAN single point with electric field gradients (6 atoms, 15×15×15 k-mesh): 2.3 min on 4 vCPUs (Intel Xeon).", "Our DFT code, r²SCAN single point with electric field gradients on a coarser k-mesh as a check (6 atoms, 12×12×12 k-mesh): 66 s on 4 vCPUs (Intel Xeon).", "Our DFT code, r²SCAN single point (6 atoms, 9×9×9 k-mesh): 20 s on 4 vCPUs (AMD EPYC).", "Together these used 15 vCPU-minutes."]}}